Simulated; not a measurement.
{"formula": "Ba3SeS2", "space_group": "P-3m1", "property": "lattice thermal conductivity", "of": {"temperature_K": 300}, "method": {"name": "the phonons' Boltzmann equation with three-phonon, four-phonon and isotope scattering, and wave-like tunnelling between branches, on forces from r²SCAN+rVV10", "program": "The DFT code, phono3py 4.13 and FourPhonon 1.3, with our own scripts for the force constants", "known_error": "In our test of r²SCAN near 300 K on 44 crystals that are bonded in three dimensions, it lay typically 13% above single crystals' measured values and 50% above polycrystals', and one in ten was off by a factor of 2."}, "notes": ["Se and S are ordered here on sites with like surroundings, over which a real sample may mix them at random. The conductivity is the ordered model's. Scattering by disorder is left out, so the disordered alloy's may be several times lower, above all where it mixes unlike masses.", "The conductivity is a mean over directions, for the perfect lattice as it is at 0 K, whether or not that survives to this temperature.", "The force constants were fitted to the forces in 124 randomly displaced supercells, with Born charges found by perturbation theory with r²SCAN.", "The strongest bonds set the cubic forces' share, which says little of a loosely held atom.", "The carriers' medians are weighted by the heat that each mode carries, and that of the free path needn't be the product of the other two. These medians follow whichever modes still carry the heat, so more scattering can raise them.", "Branches are counted from the lowest at each wavevector.", "The phonons' mesh has 2,023 wavevectors, and a listed mode's share of the heat is that of all its equivalent wavevectors together. The modes nearest Γ also stand for the longer waves that the mesh misses, so their shares, and those of the lowest frequencies, depend on the mesh.", "Tunnelling between branches is in the conductivity, and is left out of the shares of the heat and of the medians.", "An element's sites are numbered in the order in which the structure lists them.", "Wavevectors q are in the reciprocal axes of the conventional cell.", "The remaining notes are on the crystal's structure and ground state.", "The gap in r²SCAN+rVV10 is typically 20 to 30% too narrow, by our tests."], "values": {"conductivity_W_per_m_K": 4.9, "conductivity_by_axis_W_per_m_K": {"a": 4.7, "b": 4.7, "c": 5.2}, "isotopically_pure_conductivity_W_per_m_K": 4.9, "conductivity_in_100_nm_grains_W_per_m_K": 3.1, "conductivity_by_axis_within_one_100_nm_grain_W_per_m_K": {"a": 3.2, "b": 3.2, "c": 2.9}, "frequency_below_which_heat_is_carried_in_100_nm_grains_cm-1": {"50%": 60, "90%": 99}, "percent_of_heat_by_the_lowest_three_branches_in_100_nm_grains": 59, "lattice_thermal_diffusivity_mm2_per_s": 4.1, "isochoric_heat_capacity_MJ_per_m3_K": 1.19, "heat_carriers": {"median_free_path_nm": 37, "median_speed_km_per_s": 1.9, "median_lifetime_ps": 17, "percent_of_heat_capacity_that_carries_half_the_heat": 2.5}, "frequency_below_which_heat_is_carried_cm-1": {"50%": 46, "90%": 91}, "percent_of_heat_by_frequency_cm-1": {"0 to 20": 17, "20 to 40": 24, "40 to 60": 23, "60 to 80": 20, "80 to 100": 9, "100 to 120": 4, "over 120": 2}, "percent_of_heat_by_branch": {"1": 32, "2": 20, "3": 20, "4": 6, "5": 6, "6": 4, "7 to 18": 13}, "modes_that_carry_the_most_heat": [{"branch": 3, "at": "q = (0, 0, 1/7)", "equivalent_wavevectors": 2, "frequency_cm-1": 16, "speed_km_per_s": 3.8, "lifetime_ps": 380, "percent_of_heat": 4.1}, {"branch": 1, "at": "q = (1/17, 0, 1/7)", "equivalent_wavevectors": 6, "frequency_cm-1": 13, "speed_km_per_s": 2.0, "lifetime_ps": 400, "percent_of_heat": 3.1}, {"branch": 2, "at": "q = (1/17, 0, 1/7)", "equivalent_wavevectors": 6, "frequency_cm-1": 13, "speed_km_per_s": 1.9, "lifetime_ps": 350, "percent_of_heat": 2.6}, {"branch": 1, "at": "q = (1/17, 1/17, 0)", "equivalent_wavevectors": 6, "frequency_cm-1": 17, "speed_km_per_s": 2.0, "lifetime_ps": 330, "percent_of_heat": 2.2}, {"branch": 3, "at": "q = (1/17, 0, 0)", "equivalent_wavevectors": 6, "frequency_cm-1": 20, "speed_km_per_s": 4.3, "lifetime_ps": 35, "percent_of_heat": 1.6}, {"branch": 1, "at": "q = (2/17, 1/17, 1/7)", "equivalent_wavevectors": 12, "frequency_cm-1": 27, "speed_km_per_s": 1.8, "lifetime_ps": 150, "percent_of_heat": 1.5}, {"branch": 3, "at": "q = (0, 1/17, 1/7)", "equivalent_wavevectors": 6, "frequency_cm-1": 26, "speed_km_per_s": 4.0, "lifetime_ps": 45, "percent_of_heat": 1.4}, {"branch": 1, "at": "q = (0, 1/17, 1/7)", "equivalent_wavevectors": 6, "frequency_cm-1": 14, "speed_km_per_s": 2.6, "lifetime_ps": 87, "percent_of_heat": 1.1}], "heat_capacity_weighted_anharmonic_linewidth_percent_of_frequency": 1.8, "cubic_forces_at_classical_thermal_displacements_percent_of_harmonic": 20, "four_phonon_percent_of_heat_carrying_phonons_scattering": 8, "tunnelling_percent_of_conductivity": 2}, "structure": {"cell": {"a": 4.569, "c": 11.198}, "sites": [["Ba", "1a", 0, 0, 0], ["Ba", "2d", "1/3", "2/3", 0.3261], ["Se", "1b", 0, 0, 0.5], ["S", "2d", "1/3", "2/3", 0.8369]], "relaxed_in": "r²SCAN+rVV10", "starting_structure": "a calculated one from the Open Quantum Materials Database"}, "ground_state": {"method": "r²SCAN+rVV10", "program": "dft", "energy_above_hull_meV_per_atom": 4, "magnetic_order": "none"}, "notes_on_the_results": {"notes": ["The conductivity would be 10% higher without four-phonon scattering, and 1% lower in the relaxation-time approximation.", "Our own correction for the longest sound waves, which phono3py's mesh samples poorly, gives 7% of the conductivity.", "The grains' walls are taken to scatter every phonon. The conductivity in grains includes 0.11 W/(m K) of tunnelling, which was calculated again with the walls' scattering added to the modes' widths. The values by axis within one grain include tunnelling.", "By the fitted force constants, the lowest optical mode at Γ is 65 cm⁻¹, moving the atoms mostly perpendicular to c, with 89% of its kinetic energy on Ba (66% on Ba1 and 23% on Ba2); and the lowest mode of the waves that double the cell, at A, is 37 cm⁻¹, moving the atoms mostly perpendicular to c, with 73% of its kinetic energy on Ba (73% on Ba2) and 23% on Se. Under 40 cm⁻¹ the fit can be off by tens of cm⁻¹, and can hide a weak instability. A mode can be low because its atoms are heavy, so these shares needn't show which atom is held most loosely.", "A separate calculation of its harmonic spectrum, by frozen waves, found no imaginary mode at its own wavevectors."]}, "run_times": {"this_property": ["Drawing of randomly displaced supercells: 1 s on 4 vCPUs (Intel Xeon).", "r²SCAN+rVV10 single point, 64 runs: from 5 s (30 atoms, 8 k-points) to 20 s (30 atoms, 20 k-points) on 16 vCPUs, summing to 9.5 min.", "r²SCAN+rVV10 single point, 64 runs: from 10 s (18 atoms, 2×2×2 k-mesh) to 20 s (24 atoms, 8 k-points) on 4 vCPUs (AMD EPYC), summing to 18 min.", "r²SCAN DFPT permittivity and Born charges with their ground state (6 atoms, 72 k-points, further k-points of its own for the field's response): 28 s on 4 vCPUs (AMD EPYC).", "phono3py and FourPhonon, phonon Boltzmann transport with three-phonon scattering and randomly sampled four-phonon processes, after a fit of force constants to given forces (6 atoms, 2,023 three-phonon q-points): 3.1 min on 16 vCPUs (AMD EPYC).", "Together these used 4.6 vCPU-hours."]}}